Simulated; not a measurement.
{"material": "amorphous SiO₂/largely crystalline HfO₂ with an oxide layer of 50% Ca and 50% Ce, at 10.9×10¹⁴ cations/cm²", "family": "thinner and thicker dipole layers between amorphous silica and largely crystalline hafnia", "design": {"dopant": "Ca", "codopant": "Ce", "share": 50, "cations": 12}, "added_cations_1e14_per_cm2": {"Ca": 5.44, "Ce": 5.44}, "method": "Learned potentials made this structure. NEP89 quenched the two films, and PET-MAD relaxed them, and then, with every mass set to 25 u, melted the middle of the stack at 5000 K, held it at 3200 K for 4.5 ps, cooled it to 1400 K in 9 ps and then to 100 K, and relaxed it. r²SCAN at 500 eV (PAW, Γ point, dipole correction) then relaxed it for up to 12 steps, towards 0.12 eV/Å. Atoms tagged 0 stayed where the potentials put them, and those tagged 2 moved as one body. The undoped stacks' and crystalline oxides' values were calculated beforehand in the DFT code, with the same PAW files. A threshold shift is the vacuum step of a blank, which is the same stack with a layer of HfO₂, less this stack's. The blank's layer has as many cations as this one. What HSE06 adds to the blank is taken from a blank with eight. No cell was tested for whether bonds still join the silica to the hafnia.", "check_against_measurements": "At this dose the method failed its check. With La, Al and Y, mean shifts from the blank were 0.37 V off, where predicting no shift gives 0.29, though the three came out in the measured order. From the stack with no layer, which wasn't the check's zero, they were 0.20 V off. The measured values were interpolated or scaled from other doses, and the other elements and quantities are unchecked at this one. No measured shift was compared for Ca. No measured shift was compared for Ce.", "limits": "There is no silicon channel, gate metal or fixed charge, and the layer was put at the interface by hand. The potentials have no explicit long-range electrostatics. PET-MAD's energies favour large dipoles more than r²SCAN's do, so it probably exaggerates differences between layers. The slab's free faces can set its gap. The melt's height is fixed by an assumed volume for each oxide, which the added thickness mostly repeats.", "note": "This is one small glass. Its step scatters from glass to glass by 0.6 to 1.2 V, depending on the layer, so only the mean of many is a prediction. A state's shares are as the DFT code divides it among the atoms, and another division would give other shares.", "zero_of_the_shifts": "The blank only adds HfO₂ to HfO₂, which should shift nothing, yet its vacuum step lies 0.41 ± 0.05 V from that of the stack with no layer, for an unknown cause. So the zero of these shifts is unsure by about that much, and those from the blank were mostly more negative than the measured ones.", "threshold_shift_of_all_cells_V": {"mean": -0.842, "standard_error": 0.06, "cells": 122, "mean_from_the_stack_with_no_layer": -0.416}, "r2SCAN": {"vacuum_step_hafnia_less_silica_eV": -0.814, "slab_gap_eV": 1.411, "highest_filled_state_shares": {"Si": 0.0, "O": 0.92, "Hf": 0.03, "Ca": 0.01, "Ce": 0.05}, "lowest_empty_state_shares": {"Si": 0.0, "O": 0.05, "Hf": 0.0, "Ca": 0.0, "Ce": 0.95}, "threshold_shift_V": -0.79, "largest_force_left_eV_per_angstrom": 0.216, "dopants": {"Ca": {"effective_coordination_number": 4.61, "oxygen_bond_angstrom": 2.3, "share_of_its_oxygens_on_Si": 0.62, "share_of_its_oxygens_on_Hf": 0.25}, "Ce": {"effective_coordination_number": 5.05, "oxygen_bond_angstrom": 2.229, "share_of_its_oxygens_on_Si": 0.32, "share_of_its_oxygens_on_Hf": 0.64}}, "Si_O_Si_bridges": 41, "oxygens_on_one_Si": 14, "O_O_bonds": 0}, "structure_from_the_learned_potentials": {"cell_angstrom": [10.5, 10.5, 30.0], "elements": "Si Si Si O Si O Si O O O O Si Si Si Si O O Si O Si Si O O Si O Si O O Si O O Si O Si O Si Si O Si Si Si O O O O O O O O Si O O O O Si O O O O O O O O O O O O O O O O O O Hf Hf O O O O O O O O O Hf O O O O O O O O Hf O O O Hf O Hf O O Hf O Hf Hf Hf O O O Hf O O Hf Hf O O Hf O O Hf Hf O O O Hf Hf O O Hf Hf O Hf O O O O Hf Hf O O Hf O O O O O O Ca Ca O O O Ce O Ca Ca O O O Ca O Ce O O O Ca Ce O O Ce O Ce Ce", "tags": "101111000111011101011101101001101000010001110000010101001001000001010111211112112111222122212111221211221122222222112222112121111211212112121221111111111111111111111111111111", "positions_angstrom": [[3.291, 9.833, 14.206], [4.583, 10.281, 6.046], [3.077, 7.181, 11.089], [2.002, 5.908, 14.554], [6.114, 7.081, 11.17], [8.137, 4.113, 10.021], [7.96, 3.932, 8.432], [3.571, 0.845, 5.288], [2.392, 4.998, 7.55], [8.875, 1.352, 15.154], [6.554, 8.512, 11.635], [8.28, 4.736, 11.493], [2.43, 1.911, 5.805], [1.532, 7.196, 13.678], [0.456, 3.736, 12.037], [1.896, 3.617, 19.0], [4.439, 0.126, 7.649], [8.165, 0.772, 13.831], [9.932, 1.533, 7.304], [6.315, 3.182, 13.251], [9.898, 1.042, 11.065], [3.124, 6.258, 9.714], [4.771, 2.489, 8.827], [1.833, 9.92, 10.157], [2.052, 3.854, 11.759], [3.667, 1.329, 8.451], [2.53, 8.444, 13.887], [2.744, 3.464, 5.377], [8.448, 7.494, 6.603], [0.759, 0.125, 11.195], [7.64, 9.757, 13.993], [3.612, 7.319, 6.333], [7.326, 6.072, 11.699], [7.721, 10.218, 5.864], [0.664, 5.128, 5.684], [2.115, 6.365, 8.382], [6.062, 6.389, 8.072], [7.687, 3.681, 12.544], [2.249, 4.91, 5.925], [8.604, 1.15, 8.158], [9.87, 1.815, 5.701], [1.932, 6.723, 12.126], [0.88, 9.184, 9.075], [9.521, 8.018, 10.594], [9.361, 3.34, 5.363], [0.924, 1.578, 5.236], [7.606, 2.42, 7.973], [9.434, 7.773, 7.881], [8.337, 8.736, 5.562], [10.301, 7.917, 9.235], [4.711, 6.505, 7.211], [3.446, 0.221, 12.857], [7.852, 10.403, 7.477], [9.023, 0.727, 12.412], [9.651, 4.77, 6.107], [9.295, 4.494, 7.679], [0.708, 6.538, 9.111], [6.132, 10.405, 5.519], [3.072, 6.178, 5.277], [5.864, 6.8, 9.607], [4.128, 8.732, 5.747], [7.008, 7.414, 7.297], [8.808, 6.131, 5.772], [6.715, 4.896, 8.061], [2.352, 7.602, 7.343], [2.857, 8.748, 10.741], [8.712, 0.802, 5.121], [2.83, 0.617, 9.684], [2.51, 1.845, 7.432], [9.008, 0.817, 9.711], [4.555, 6.748, 11.777], [6.731, 1.597, 13.5], [8.722, 1.767, 24.806], [3.572, 0.163, 20.695], [8.837, 10.451, 20.732], [4.576, 5.06, 21.15], [0.121, 1.905, 17.156], [8.691, 3.518, 22.851], [9.994, 1.768, 21.205], [2.432, 1.077, 18.267], [1.037, 8.753, 24.879], [4.574, 8.815, 21.154], [7.445, 9.695, 17.171], [7.502, 1.57, 20.821], [4.846, 5.255, 23.335], [8.725, 8.759, 24.815], [8.689, 0.006, 22.859], [8.053, 7.25, 15.606], [5.966, 3.508, 23.039], [3.476, 1.76, 24.817], [8.694, 7.017, 22.85], [9.857, 0.318, 19.039], [0.721, 7.012, 23.05], [3.175, 3.522, 20.74], [4.703, 1.861, 21.26], [9.552, 5.305, 21.092], [3.477, 8.75, 24.806], [7.435, 7.008, 24.432], [2.146, 1.716, 20.814], [10.102, 5.263, 23.337], [4.85, 9.507, 14.548], [9.855, 8.713, 21.227], [7.43, 3.513, 24.432], [3.442, 6.989, 22.857], [8.574, 7.164, 20.518], [0.746, 1.885, 19.282], [10.102, 8.758, 23.348], [3.436, 0.012, 22.861], [3.437, 3.5, 22.852], [3.475, 5.246, 24.812], [10.102, 1.761, 23.344], [1.035, 1.761, 24.874], [1.032, 5.261, 24.869], [7.433, 0.01, 24.44], [5.669, 8.508, 19.275], [2.07, 7.692, 16.72], [0.714, 3.511, 23.053], [2.186, 0.006, 24.449], [6.286, 8.756, 24.863], [0.715, 0.008, 23.066], [8.619, 3.384, 20.764], [5.487, 5.305, 19.367], [6.281, 5.259, 24.861], [5.157, 0.103, 19.346], [8.722, 5.267, 24.802], [0.479, 5.21, 19.238], [6.111, 1.906, 19.435], [6.642, 6.748, 20.292], [4.094, 6.957, 19.249], [2.185, 7.003, 24.442], [3.922, 6.92, 17.105], [2.275, 9.414, 19.836], [4.845, 1.76, 23.341], [7.547, 9.082, 20.017], [6.283, 1.766, 24.864], [9.843, 3.429, 19.222], [8.959, 4.758, 15.725], [4.853, 8.754, 23.339], [8.926, 0.586, 17.151], [5.961, 0.01, 23.055], [0.009, 7.527, 14.03], [2.186, 3.507, 24.44], [5.967, 7.005, 23.041], [7.44, 1.707, 17.965], [0.659, 5.209, 17.176], [4.566, 3.248, 19.188], [4.951, 3.346, 12.371], [5.992, 4.031, 14.582], [3.932, 3.88, 10.334], [8.766, 8.128, 12.617], [2.524, 0.173, 15.358], [4.877, 6.642, 15.308], [4.439, 8.868, 17.449], [10.484, 3.57, 15.72], [4.582, 5.012, 17.451], [2.419, 2.051, 13.376], [3.309, 3.07, 17.293], [7.013, 3.963, 19.711], [9.262, 6.558, 18.756], [10.365, 2.58, 11.031], [5.627, 10.265, 12.546], [3.047, 3.452, 15.043], [3.919, 5.021, 14.066], [9.855, 4.972, 11.851], [1.858, 5.187, 20.9], [6.142, 7.034, 17.787], [6.83, 5.333, 16.212], [6.416, 8.62, 15.819], [1.244, 7.064, 19.187], [10.261, 9.304, 16.815], [10.061, 7.153, 16.489], [0.366, 3.129, 13.55], [2.005, 9.72, 17.397], [2.476, 7.349, 20.755]]}, "structure_after_r2SCAN": {"cell_angstrom": [10.5, 10.5, 30.0], "elements": "Si Si Si O Si O Si O O O O Si Si Si Si O O Si O Si Si O O Si O Si O O Si O O Si O Si O Si Si O Si Si Si O O O O O O O O Si O O O O Si O O O O O O O O O O O O O O O O O O Hf Hf O O O O O O O O O Hf O O O O O O O O Hf O O O Hf O Hf O O Hf O Hf Hf Hf O O O Hf O O Hf Hf O O Hf O O Hf Hf O O O Hf Hf O O Hf Hf O Hf O O O O Hf Hf O O Hf O O O O O O Ca Ca O O O Ce O Ca Ca O O O Ca O Ce O O O Ca Ce O O Ce O Ce Ce", "tags": "101111000111011101011101101001101000010001110000010101001001000001010111211112112111222122212111221211221122222222112222112121111211212112121221111111111111111111111111111111", "positions_angstrom": [[3.342, 10.031, 13.897], [4.583, 10.281, 6.046], [3.132, 7.168, 11.078], [2.422, 6.175, 14.688], [6.146, 7.125, 11.134], [8.12, 4.057, 10.025], [7.96, 3.932, 8.432], [3.571, 0.845, 5.288], [2.392, 4.998, 7.55], [8.704, 1.532, 14.948], [6.544, 8.566, 11.599], [8.34, 4.806, 11.43], [2.43, 1.911, 5.805], [1.713, 7.268, 13.697], [0.497, 3.878, 11.952], [1.755, 3.648, 18.53], [4.439, 0.126, 7.649], [8.125, 0.862, 13.599], [9.932, 1.533, 7.304], [6.386, 3.228, 12.992], [9.99, 1.13, 10.986], [3.132, 6.261, 9.696], [4.771, 2.489, 8.827], [1.855, 9.907, 10.149], [2.111, 3.958, 11.753], [3.667, 1.329, 8.451], [2.542, 8.642, 13.69], [2.744, 3.464, 5.377], [8.448, 7.494, 6.603], [0.797, 0.156, 11.164], [7.748, 9.837, 13.836], [3.612, 7.319, 6.333], [7.37, 6.124, 11.615], [7.721, 10.218, 5.864], [0.664, 5.128, 5.684], [2.115, 6.365, 8.382], [6.062, 6.389, 8.072], [7.856, 3.818, 12.609], [2.249, 4.91, 5.925], [8.604, 1.15, 8.158], [9.87, 1.815, 5.701], [2.086, 6.646, 12.189], [0.897, 9.179, 9.065], [9.536, 8.04, 10.597], [9.361, 3.34, 5.363], [0.924, 1.578, 5.236], [7.606, 2.42, 7.973], [9.434, 7.773, 7.881], [8.337, 8.736, 5.562], [10.303, 7.923, 9.238], [4.711, 6.505, 7.211], [3.343, 0.402, 12.525], [7.852, 10.403, 7.477], [9.159, 0.897, 12.345], [9.651, 4.77, 6.107], [9.295, 4.494, 7.679], [0.71, 6.538, 9.112], [6.132, 10.405, 5.519], [3.072, 6.178, 5.277], [5.865, 6.859, 9.576], [4.128, 8.732, 5.747], [7.008, 7.414, 7.297], [8.808, 6.131, 5.772], [6.715, 4.896, 8.061], [2.352, 7.602, 7.343], [2.866, 8.725, 10.733], [8.712, 0.802, 5.121], [2.861, 0.582, 9.66], [2.51, 1.845, 7.432], [9.044, 0.856, 9.693], [4.61, 6.752, 11.72], [6.72, 1.612, 13.068], [8.6, 1.876, 24.276], [3.416, 0.273, 20.079], [8.658, 10.544, 20.26], [4.437, 5.209, 20.598], [0.224, 1.724, 16.758], [8.57, 3.627, 22.322], [9.85, 1.883, 20.679], [2.484, 1.092, 18.089], [0.916, 8.862, 24.35], [4.441, 8.933, 20.569], [7.276, 9.576, 16.957], [7.35, 1.694, 20.352], [4.725, 5.365, 22.806], [8.604, 8.869, 24.286], [8.568, 0.116, 22.33], [7.99, 7.314, 14.945], [5.845, 3.618, 22.51], [3.355, 1.869, 24.288], [8.573, 7.127, 22.32], [9.763, 0.334, 18.606], [0.6, 7.121, 22.52], [3.075, 3.612, 20.236], [4.581, 1.955, 20.709], [9.429, 5.376, 20.572], [3.356, 8.86, 24.276], [7.314, 7.118, 23.902], [1.999, 1.84, 20.453], [9.98, 5.373, 22.807], [4.918, 9.761, 14.07], [9.697, 8.823, 20.723], [7.309, 3.622, 23.902], [3.321, 7.098, 22.328], [8.41, 7.279, 20.069], [0.634, 1.937, 18.914], [9.98, 8.868, 22.819], [3.315, 0.122, 22.331], [3.316, 3.609, 22.322], [3.354, 5.356, 24.282], [9.981, 1.87, 22.814], [0.914, 1.871, 24.344], [0.911, 5.371, 24.34], [7.312, 0.12, 23.91], [5.608, 8.612, 18.658], [1.846, 7.88, 16.396], [0.593, 3.62, 22.524], [2.065, 0.116, 23.919], [6.165, 8.866, 24.334], [0.594, 0.118, 22.536], [8.467, 3.483, 20.221], [5.346, 5.426, 18.79], [6.16, 5.369, 24.331], [5.048, 0.199, 18.766], [8.601, 5.377, 24.273], [0.367, 5.266, 18.85], [5.968, 2.006, 18.955], [6.494, 6.853, 19.761], [3.941, 7.054, 18.599], [2.064, 7.112, 23.913], [3.719, 6.968, 16.439], [2.061, 9.462, 19.408], [4.724, 1.87, 22.812], [7.39, 9.167, 19.606], [6.162, 1.875, 24.335], [9.697, 3.478, 18.642], [8.768, 4.919, 15.584], [4.732, 8.864, 22.809], [8.75, 0.447, 16.791], [5.84, 0.119, 22.525], [0.147, 7.391, 13.941], [2.064, 3.616, 23.911], [5.846, 7.115, 22.511], [7.374, 1.705, 17.563], [0.543, 5.254, 16.765], [4.452, 3.38, 18.658], [5.198, 3.586, 11.954], [5.866, 3.85, 14.382], [3.882, 3.941, 10.174], [8.788, 8.058, 12.672], [2.559, 0.363, 15.051], [4.976, 6.742, 14.763], [4.389, 8.874, 16.794], [10.108, 3.524, 15.671], [4.36, 5.079, 16.832], [1.965, 1.887, 13.325], [3.176, 3.043, 16.834], [6.885, 4.069, 19.159], [9.084, 6.642, 18.296], [10.532, 2.647, 10.942], [5.477, 10.462, 11.979], [2.97, 3.384, 14.613], [3.906, 4.896, 13.695], [9.925, 5.101, 11.638], [1.737, 5.238, 20.423], [6.068, 7.008, 17.287], [6.664, 5.429, 15.754], [6.322, 8.615, 15.32], [1.03, 7.126, 18.759], [10.085, 9.365, 16.36], [9.886, 7.156, 16.211], [0.244, 3.376, 13.475], [1.771, 9.85, 17.025], [2.46, 7.406, 20.211]]}, "run_times": ["melt and quench of 2 cells with the learned potential PET-MAD, 64 runs (174 atoms): 2,897 to 6,172 s each on 4 vCPUs (AMD EPYC, Intel Xeon).", "r²SCAN relaxation, 128 runs (174 atoms): 492 to 6,508 s each on 16 vCPUs (AMD EPYC, Intel Xeon).", "HSE06 single point, 3 runs (174 atoms): 1,021 to 1,399 s each on 16 vCPUs (Intel Xeon)."]}